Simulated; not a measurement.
{"formula": "Ti3MnNi2Ga3", "space_group": "P-62m", "property": "magnetocrystalline anisotropy and orbital moments", "method": {"name": "r²SCAN with spin–orbit coupling, in the projected form, by second variation, summed by tetrahedra, without the spins' canting", "program": "dft", "known_error": "On 20 ferromagnetic metals in our tests, given their measured structures and orders, it had the measured easy direction for 16 and the anisotropy constant within a factor of two for 10, but another order can reverse its sign. r²SCAN has no unique form for spins that can tilt. On 60 random magnets with small cells, in the DFT code but with smearing, older PAW data and coarser k-meshes, the spin–orbit part in its multicollinear form, which we trust less, differed from the projected form's by a median of 21%, and had the other sign for 6."}, "notes": ["In the calculated order, spins are opposed in all of the Mn–Ti pairs at 2.41 Å and in none of the Ni–Ti pairs at 2.57 Å. The real crystal's pattern can be another.", "The anisotropy is for 0 K, and includes the dipolar energy. We haven't tested the orbital moments against measurements."], "caution": "The crystal's structure or ground state is in some doubt; see the notes after the results.", "values": {"anisotropy_constant_MJ_per_m3": -0.29, "anisotropy_energy_meV_per_magnetic_atom": -0.038, "easy_plane_at_right_angles_to": "c", "direction_is_clear_of_the_k_point_error": true, "spin_magnetisation_T": 0.07, "orbital_moments_μB": {"spins along c": {"Ni": 0.002}, "spins along a": {"Ni": 0.006}}}, "structure": {"cell": {"a": 7.01, "c": 2.905}, "sites": [["Ti", "3f", 0.2743, 0, 0], ["Mn", "1b", 0, 0, 0.5], ["Ni", "2c", "1/3", "2/3", 0], ["Ga", "3g", 0.6207, 0, 0.5]], "relaxed_in": "r²SCAN", "starting_structure": "a calculated one from the Alexandria database"}, "ground_state": {"method": "r²SCAN", "program": "dft", "energy_above_hull_meV_per_atom": 145, "magnetic_order": "ferrimagnetic", "kind_of_order_is_decided_in_this_method": false}, "notes_on_the_results": {"notes": ["Spin–orbit coupling is added to the collinear state by second variation. In r²SCAN the spin moments within atomic spheres are Ti 0.12, Mn −0.23, Ni 0.17 μB. The magnetic atoms are taken to be those of Ti, Mn and Ni.", "The spins lie in the plane at right angles to c. Along c they cost 0.0378 meV per magnetic atom more, so K = −0.294 MJ/m³, to within about 0.063 from the k-points and how they are summed.", "In meV per magnetic atom, the energy along a less that along c is made of −0.0217 from spin–orbit coupling in second variation with smearing, −0.0162 from removing the smearing and +0.0001 from the dipolar fields between the atoms (without a sample's shape). Half the change in each element's spin–orbit energy is Ti +0.0024, Mn +0.0000, Ni −0.0264, Ga +0.0021. That splits what two elements cause together equally between them, and would add up to the first part if second order were exact. The shares leave out what removing the smearing adds, so they are at best a rough guide to which element causes the anisotropy.", "Orbital moments are means over a site's atoms, projected on orthogonalised (Löwdin) atomic orbitals, in second variation, and positive where parallel to the atom's spin.", "The anisotropy field 2|K|/M would be 11.3 T, but no field, magnetic hardness or energy product is given as a value where μ₀M is under 0.2 T.", "The dipolar part is summed over the spin density of the run without spin–orbit coupling. It leaves out each atom's field on itself, taking an atom to be all the points that lie nearest to it. With touching spheres as the atoms, it would be +0.0002 meV per magnetic atom, in place of +0.0001.", "In its projected form, r²SCAN sees the spin density only along the direction that is being tested, so a tilt of the spins away from that direction has no exchange field. Symmetry lets the spins cant when they lie along some of these directions. The projected form leaves out the energy of that canting, which can exceed the whole anisotropy, and reverse its sign.", "The finest k-mesh has 9,477 points. The directions' energies are summed on it by tetrahedra, which have no smearing but converge more slowly with the k-mesh. The density, the spin and orbital moments and the elements' shares have a Gaussian smearing of 0.1 eV. The PAW data and the cutoff, of 528 eV, are the defaults of the DFT code.", "The remaining notes are on the crystal's structure and ground state.", "The magnetic order is undecided, since the lowest states are too close to rank with confidence. DFT often gives a metal weak moments that the real one lacks, so this one's may not be real."]}, "run_times": {"this_property": ["r²SCAN single point (9 atoms, 351 k-points, spin-polarised): 36 s on 4 vCPUs (Intel Xeon).", "NumPy and SciPy, dipolar sum over the spin density: 6 s on 4 vCPUs (Intel Xeon).", "r²SCAN single point with force-theorem magnetic anisotropy, continued from the converged state, 2 runs (9 atoms, 351 k-points, spin-polarised): 3.5 min (2,808-point k-mesh for the non-self-consistent bands) and 7.8 min (9,477-point k-mesh for the non-self-consistent bands) on 4 vCPUs (Intel Xeon).", "Together these used 48 vCPU-minutes."]}}